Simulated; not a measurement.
{"formula": "AgAsTeO6", "space_group": "P-31c", "property": "point defect", "of": {"defect": "interstitial As"}, "method": {"name": "r²SCAN supercell at one k-point, searched from several starting structures in PBEsol, corrected for its size, and set against HSE06's band edges", "program": "VASP 6.6.1, with our DFT code for the band edges and the permittivity, and pydefect 0.10.1 for the correction"}, "notes": ["Charges from +3 to +1 were calculated, in a supercell of 72 atoms whose images lie 10.0 Å apart. There, at one mean-value k-point, away from Γ, VASP relaxed 13 defect structures with PBEsol, and then, with r²SCAN, the best at each charge that the defect held. A relaxation stops, often at its first step in the second functional, once it is predicted to gain under 4 meV more in the first or 8 meV in the second, and that gain is counted. One that runs out of steps may have up to 50 meV left. The size correction (after Kumagai and Oba) uses a static permittivity of 6.1 to 10.9 by axis.", "The remaining notes are on the crystal's structure and ground state.", "r²SCAN puts Cu's and Ag's filled d levels too high, so such a compound's gap is typically 0.8 to 1.5 eV too narrow, and can close."], "caution": "Some of these results are doubtful; see the notes after them.", "values": {"host_band_gap_eV": 2.11, "stable_charges": [3, 1], "further_charges_may_be_stable": true, "transition_levels": [{"charges": "+3/+1", "above_valence_band_eV": 0.67, "below_conduction_band_eV": 1.44}], "formation_energy_with_fermi_level_at_valence_band_top_eV": {"+3": 1.69, "+1": 3.03}, "formation_energy_with_fermi_level_in_mid_gap_eV": 4.08, "growth_for_these_energies": {"chemical_potentials_from_elements_at_0_K_eV": {"As": -2.51}, "in_equilibrium_with": ["solid AgAsO₃ from the Materials Project", "solid Ag₃AsO₄ from the Materials Project", "solid As₂Te₃O₁₁ from the Materials Project"]}, "opposite_growth": {"chemical_potentials_from_elements_at_0_K_eV": {"As": -2.56}, "in_equilibrium_with": ["solid Ag₃AsO₄ from the Materials Project", "solid As₂Te₃O₁₁ from the Materials Project", "solid TeO₂ from the Materials Project"], "adds_to_formation_energy_eV": 0.05}}, "structure": {"cell": {"a": 5.023, "c": 10.606}, "sites": [["Ag", "2b", 0, 0, 0], ["As", "2c", "1/3", "2/3", 0.25], ["Te", "2d", "2/3", "1/3", 0.25], ["O", "12i", 0.0135, 0.3848, 0.1504]], "relaxed_in": "r²SCAN", "starting_structure": "a calculated one from the Alexandria database"}, "ground_state": {"method": "r²SCAN", "program": "our DFT code", "energy_above_hull_meV_per_atom": 0, "magnetic_order": "none"}, "notes_on_the_results": {"notes": ["Aligned by the mean electrostatic potential, HSE06's valence-band top lies 0.94 eV below r²SCAN's, and its conduction-band bottom 0.41 eV above r²SCAN's, whose gap is 0.76 eV with the supercell's settings. These values leave out spin–orbit coupling, which narrows the ground state's gap by 0.05 eV. Unless it is said below, a deep level stays put while those edges move, so its depth changes by that edge's shift.", "The level (+3/+1) is where those two charges cross, but the charge +2 may be stable between them, since the search for a trapped electron found only one that has at most a quarter of its orbital on any one atom, and whose depth this method can't give. Such a carrier can still be a small polaron that one atom shares with its neighbours. By r²SCAN or r²SCAN+rVV10, with the self-interaction taken out, most that we examined had over two thirds of their orbital on seven atoms. The charge of +1 may not be stable at all, since the state at a charge of +2 may lie lower.", "At a charge of +3, it has 4 O at 1.97 to 2.17 Å, and one Ag atom has moved 1.3 Å away from it. At a charge of +1, it has 3 O at 1.92 Å.", "By these energies the crystal can't form from O₂ at 1000 K and 1 bar (−1.10 eV for O), so the growth that needs the least of that gas is taken, whether or not it is the best. From its element at 0 K, whatever else that would form, it costs 2.51 eV less.", "No run was made at a negative charge, since the search stops where PBEsol shows no level of the defect's own for more electrons, so such a state isn't ruled out. The search stops at a charge of +3, though the defect has more electrons to lose. So a level may be missing, and the formation energy too high where the Fermi level is low.", "These further numbers aren't settled. At a charge of +2 the search for a trapped electron found one that is bound by 0.98 eV, but only 22% of it lies on its leading atom. The distortion that traps the electron costs 0.82 eV, so that its light would peak at 0.30 eV.", "No charge more negative than +1 was calculated. The defect may rearrange again to take more carriers, so which of those are stable isn't known.", "These numbers aren't settled, and are only for information. With the Fermi level at the valence-band top, the formation energy came out at 5.08 eV at a charge of 0. Counted from the valence-band top, the runs put the level (+1/0) at 2.05 eV.", "The size correction reaches 2.2 eV, so the energy at a charge of +3 is less sure. The level (+3/+1) lies inside r²SCAN's own valence band, and would leave the gap if it moved with that edge to HSE06's. Only its likeliest places were calculated, so a lower one may have been missed. Only the nearest neighbours are listed, so longer bonds may be left out."], "on_the_method": {"known_error": "This sort of defect wasn't checked systematically, but donors' levels deeper than 0.1 eV were 0.4 eV from measured ones on average, and anion vacancies' 0.6 eV; formation energies were 0.5 eV off for Schottky and Frenkel pairs, nearly all in halides, and a like calculation of neutral oxygen vacancies was 0.8 eV off."}}, "run_times": {"this_property": ["Our DFT code, r²SCAN single point (18 atoms, 48 k-points): 11 s on 4 vCPUs (Intel Xeon).", "Our DFT code, HSE06 single point with band energies (18 atoms, 75 k-points, bands at 3 k-points): 97 s on 16 vCPUs (Intel Xeon).", "Our DFT code, r²SCAN single point with band energies (18 atoms, 108 k-points, bands at 4 k-points): 17 s on 4 vCPUs (Intel Xeon).", "Our DFT code, r²SCAN DFPT Γ-point phonons, permittivity and Born charges with their ground state (18 atoms, 108 k-points, further k-points of its own for the field's response): 1.8 min on 16 vCPUs (Intel Xeon).", "pydefect, finite-size charge corrections, 23 runs: 2 to 5 s each on 4 vCPUs (AMD EPYC), summing to 62 s.", "Its runs, timed or not, include those on the perfect crystal, and any on an element, but not those behind its hull of competing phases."]}}